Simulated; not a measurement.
{"title": "F₂ breaking the Si–Si back bond of (*Si)(*SiF)₂SiF, on Si(110), with one F on each top Si atom", "sort": "cleavage of a back bond", "process": "chemical etching, by neutral molecules or atoms in a vacuum, with no ions, light or solvent", "equation": "(*Si)(*SiF)₂SiF + F₂(g) → (*SiF)₂SiF₂ + *SiF", "notation": "A star marks an atom that is bound to the rest of the solid, a dot a dangling bond, and (g) one molecule or atom in the gas.", "surface": "Si(110), with one F on each top Si atom. It was made from the H-ended face, with F in place of each H.", "molecules": ["F₂, fluorine"], "series": [{"series": "A molecule breaks one of a surface atom's bonds (the proton's relay: none; the surface: Si(110), with one F on each top Si atom; the site: 1; the bond: to *Si (a back bond); the atom's end groups: F; the atom's bonds to the solid: 3)", "what_changes": "the etchant", "here": "F₂"}, {"series": "A molecule breaks one of a surface atom's bonds (the etchant: F₂; the proton's relay: none; the surface: Si(110), with one F on each top Si atom; the site: 1; the atom's end groups: F; the atom's bonds to the solid: 3; the kind of bond: one to the solid)", "what_changes": "the bond", "here": "to *Si (a back bond)"}, {"series": "A molecule breaks one of a surface atom's bonds (the etchant: F₂; the proton's relay: none; the atom's end groups: F; the atom's bonds to the solid: 3; the kind of bond: one to the solid)", "what_changes": "the surface and its site, and where an atom has unlike bonds the one that breaks", "here": "Si(110), with one F on each top Si atom; site 1; (*Si)(*SiF)₂SiF; bond to *Si (a back bond)"}, {"series": "A molecule breaks one of a surface atom's bonds (the etchant: F₂; the proton's relay: none; the surface: Si(110), with one F on each top Si atom; the site: 1; the atom's end groups at first: F; the kind of bond: one to the solid; the earlier steps' gas: F₂)", "what_changes": "the number of earlier steps on that atom, and where an atom has unlike bonds the one that breaks", "here": "0, (*Si)(*SiF)₂SiF, bond to *Si (a back bond)"}], "method": {"slab": "The slab was cut from the bulk crystal, with 5 atomic layers and an H-capped back. The lowest layer and its H are held. For this record DFT relaxed all but the 24 held atoms of the slab's 84 (Si₆₀H₁₂F₁₂), in a periodic cell of 11.53 by 10.87 Å at 90° (1.25 nm²) that is 25 Å high. The cell's sides and the held atoms' places were set beforehand, with our DFT code, another plane-wave PAW code.", "dft": "Plane-wave PAW DFT in VASP 6.6.1, with a cutoff of 500 eV, a 2×2 mesh of k-points shifted from Γ by 0.5 and 0.5 of a step, Gaussian smearing of 0.01 eV and a dipole correction. Each gas is one molecule in a box, at the same cutoff. The PAW datasets are VASP's F_GW_new, H_GW and Si, whose projectors are applied in real space on slabs. Structures were converged on r²SCAN+rVV10's own forces, to 0.03 eV/Å unless a doubt says otherwise, by our optimiser, in which a learned potential only chooses the next point. Each energy is then a single point from a fresh start, with its total moment held at a whole number. Where a closed shell on a slab had orbitals that polarise easily, or a narrow gap, a start with opposed moments was tried too, and a triplet if that won, if the gap was narrow or, in r²SCAN+rVV10, if one atom had filled and empty levels close together. A molecule with a small gap was tried at other total moments. Other methods began from r²SCAN+rVV10's moments, and on a slab kept an open shell's total. The lowest state is given, and that search can miss a lower one. The values in HSE06-D3(BJ), rev-vdW-DF2 and RPBE are such single points on r²SCAN+rVV10's structures, and not those methods' own minima or saddles. RPBE has no dispersion term, so can put a state that dispersion binds, as it does a large adsorbed molecule, far too high. Short launches in RPBE start each run, seed its spins, and print the charges of r²SCAN+rVV10's orbitals, which they then hold still. Their energies and forces, of which VASP can warn, aren't used. HSE06's exact exchange is on VASP's coarser grid (PRECFOCK = Fast), which by an estimate puts about 1% of such cases off by 0.02 to 0.05 eV, or over 10% of a small value.", "search": "Paths were searched with the potential PET-MAD (PET-MAD-S 1.6, learned from r²SCAN without spin), with D3(BJ) added. From 1 choice of reacting atoms it relaxed 80 poses with the bonds half made, tried to climb from 16 of them to saddles, and drove the bonds from 26 other starts, and found 0 paths. A path, or another reaction altogether, may exist. Beside those counts, a second search from 40 new starts, with another learned potential, offered DFT no further path. Paths that begin after some other reaction were refused. That was so for 6 of the first search's tries, so another reaction may come first. Products with no other broken bond were also sought from every side of the bond. A further try sought open lines along which to lead the etchant to the bond, but none looked promising in PET-MAD, so DFT followed none.", "zero_point_terms": "They are harmonic, from the vibrations of 10 atoms at and around the reacting bonds, with all the others held. DFT's are from central differences of 0.03 Å, which soften the turning of an X–H, so that a free H₂'s or HF's reads up to about 200i cm⁻¹. "}, "known_errors": ["Where 17 saddles from the same search were set against experiments, mostly for small molecules on silicon and metals, r²SCAN+rVV10's energy from the gas was off by 0.38 eV on average (70% of their mean size), and too low in 16. Against seven measured activation energies of eliminations from silanes, halodisilanes and germanes in the gas, r²SCAN+rVV10 with zero-point terms was off by 0.18 eV on average (8%), and missed our mark on the changes between like reactions (0.28 eV off, or about 100% of their mean size). On those molecules ωB97M-V (7%) and CCSD(T) (5%) met our marks. The highest step of one atom's removal didn't predict the measured activation energies of eight whole etches of Si and SiO₂, and missed our mark. Three of those, all by halogens or their atoms, had a stage for which no path to a stable product was found, and the other five were off by 0.8 eV on average (about 80%). These checks, and any counts of repeated searches, are from calculations in our DFT code, another code. The quickest 26 of 28 steps that were searched afresh in both codes had the same sort of outcome, though in one a search found only a part of the path. Their r²SCAN+rVV10 barriers and other energies differed by a mean 0.018 eV (under 2%), and by at most 0.05 eV but for two reaction energies (0.13 and 0.28 eV), whose searches probably found different products. The other 2 weren't compared.", "In a random 44 steps with a whole barrier, a harder search from another seed moved that by a mean 0.04 eV (3%), and lowered no highest saddle by over 0.05 eV, but in two it found only a barrier 0.3 or 0.5 eV (5 or 48%) higher. Of eight with a partial or stray path, it lowered one by 1.05 eV (75% of those barriers' mean). Of 11 with no barrier, it gave a saddle in one. ", "Energies are electronic ones, extrapolated to no smearing, with no zero-point, thermal or entropy terms and no spin–orbit coupling. They hold for this slab and coverage, and the slab's size wasn't varied for this case."], "doubts": ["In this step both of the molecule's halves form new bonds. A step in which one atom is taken and the rest escapes as a radical wasn't searched, and may be easier."], "reacting_bonds": {"mechanism_searched": "The reacting Si atom gains F, and the Si atom from which it parts gains F.", "where_the_product's_search_began": "directly", "bonds_to_form": ["Si49–F85", "Si46–F86"], "bonds_to_break": ["F85–F86", "Si49–Si46"]}, "outcome": "No path for this step was found, so the barrier is unknown. The search ended thus: “The search with the potential found no path.” The product is the lowest that a separate search with the potential found, relaxed by DFT.", "values": [{"quantity": "barrier", "definition": "No path was found.", "eV": null}, {"quantity": "reaction energy", "definition": "The energy of the surface after the step less that of the reactants apart. It's negative where the step releases energy. In the surface after the step F86 lies 2.1 Å under Si49, where it may not get directly from the gas.", "eV": {"r²SCAN+rVV10": -7.43, "HSE06-D3(BJ)": -7.04, "rev-vdW-DF2": -7.0, "RPBE": -6.44}, "agreement": "The slab's 3 methods with dispersion agree on the sign, and span 0.43 eV, or 6% of r²SCAN+rVV10's value. RPBE, without dispersion, has the same sign as r²SCAN+rVV10.", "zero_point_term_to_add_eV": {"r²SCAN+rVV10": 0.07}}], "states": {"about": "All of these are r²SCAN+rVV10's, unless a key names another method. An atom's number is its place in the cell, and a bonded neighbour is any atom within about 1.3 times the sum of the covalent radii, which at a saddle can be a mere contact. Energies count from the surface before the step, with any arriving gas far away. A slab's gap and edges are those of the whole thin slab at its k-points, surface states and underside included, so they aren't the material's own. Those points omit Γ, so they can overstate even the slab's gap, and serve only to compare states. Where a molecule has no bound empty level, its LUMO is a state of its box. The dipole is the whole cell's, and is positive where its positive end is on top. Bader's charges are left out where their basins were doubtful, and on a slab with covalent bonds between like atoms, where their signs can mislead. Hirshfeld's are on another scale, and are usually several times smaller. ", "in_order": [{"state": "the surface before the step", "is": "a minimum", "lengths_Å": {"Si49–Si46": 2.36}, "bonded_neighbours_Å": {"Si46": "Si28 2.35, Si49 2.36, Si37 2.36, Si39 2.36", "Si49": "F73 1.60, Si56 2.35, Si58 2.35, Si46 2.36"}, "hirshfeld_charges_e": {"Si46": -0.01, "Si49": 0.18}, "gap_eV": {"r²SCAN+rVV10": 2.0, "HSE06-D3(BJ)": 2.43}, "band_edges_from_the_vacuum_eV": {"r²SCAN+rVV10": {"highest_filled": -7.01, "lowest_empty": -5.02}, "HSE06-D3(BJ)": {"highest_filled": -7.38, "lowest_empty": -4.95}}, "dipole_e_Å": -1.21}, {"state": "the arriving gas", "is": "a molecule of F₂", "lengths_Å": {"F85–F86": 1.4}, "bonded_neighbours_Å": {"F85": "F86 1.40", "F86": "F85 1.40"}, "hirshfeld_charges_e": {"F85": 0.0, "F86": 0.0}, "homo_lumo_gap_eV": {"r²SCAN+rVV10": 4.66, "HSE06-D3(BJ)": 7.13}}, {"state": "the surface after the step", "is": "a minimum", "energy_eV": -7.43, "lengths_Å": {"Si49–F85": 1.59, "Si46–F86": 1.64, "F85–F86": 2.6, "Si49–Si46": 4.18}, "bonded_neighbours_Å": {"Si46": "F86 1.64, Si28 2.33, Si39 2.34, Si37 2.34", "Si49": "F73 1.59, F85 1.59, Si56 2.38, Si58 2.38", "F85": "Si49 1.59", "F86": "Si46 1.64"}, "hirshfeld_charges_e": {"Si46": 0.16, "Si49": 0.35, "F85": -0.18, "F86": -0.14}, "gap_eV": {"r²SCAN+rVV10": 2.02, "HSE06-D3(BJ)": 2.47}, "band_edges_from_the_vacuum_eV": {"r²SCAN+rVV10": {"highest_filled": -7.1, "lowest_empty": -5.08}, "HSE06-D3(BJ)": {"highest_filled": -7.46, "lowest_empty": -5.0}}, "dipole_e_Å": -1.27}]}, "structures": {"about": "Positions in Å of the reacting groups and the atoms that hold them, with the vacuum along +z. The minima and saddles are r²SCAN+rVV10's. The slab is periodic in its plane, so two bonded atoms may be printed a cell apart.", "the surface before the step": "Si28 5.77 4.08 11.04; Si37 3.84 1.36 12.96; Si39 7.69 1.36 12.96; Si46 5.77 2.72 12.96; Si49 5.77 4.09 14.88; Si56 3.84 5.43 14.88; Si58 7.69 5.43 14.88; F73 5.77 3.13 16.17", "the surface after the step": "Si28 5.77 4.07 10.97; Si37 3.83 1.32 12.95; Si39 7.71 1.32 12.95; Si46 5.77 2.62 12.80; Si49 5.77 5.07 16.19; Si56 3.75 5.66 15.08; Si58 7.79 5.66 15.08; F73 5.77 5.93 17.52; F85 5.77 3.55 16.65; F86 5.77 3.68 14.05"}, "run_times": ["search for the step's paths with the learned potential PET-MAD and D3(BJ), 2 runs (86 atoms): 1,850 to 4,171 s each on 16 vCPUs (AMD EPYC).", "starts for a second search with the learned potential PET-MAD and D3(BJ), 2 runs (86 atoms): 246 to 309 s each on 8 vCPUs (AMD EPYC).", "searches for saddles and their ends with a learned potential, and not DFT, 2 runs (86 atoms): 126 to 134 s each on one shared H100.", "search for the lowest product with the learned potential PET-MAD and D3(BJ) (86 atoms): 330 s on 16 vCPUs (AMD EPYC).", "single points of a molecule or a capped cluster in HSE06-D3(BJ), ωB97M-V, r²SCAN+rVV10, in a triple-zeta basis, in PySCF, 4 runs (32 to 34 atoms): 396 to 592 s each on 16 vCPUs (AMD EPYC, Intel Xeon).", "single points of a molecule or a capped cluster in HSE06-D3(BJ), ωB97M-V, r²SCAN+rVV10, in a triple-zeta basis, in PySCF (2 atoms): 13 s on 8 vCPUs (AMD EPYC).", "search for open lines to the bond with the learned potential PET-MAD and D3(BJ) (86 atoms): 320 s on 16 vCPUs (Intel Xeon).", "search for an intact product with the learned potential PET-MAD and D3(BJ) (86 atoms): 210 s on 16 vCPUs (Intel Xeon)."]}